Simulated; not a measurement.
{"what": "The passage of one Cu atom through hexagonal bilayer SiO₂ with no defect.", "series": ["Metals through hexagonal bilayer SiO₂ with no defect (the metal changes)", "Cu through openings in hexagonal bilayer SiO₂ (the opening changes)", "Cu through sheets with no defect (the sheet changes)"], "method": "Plane-wave PAW DFT in our DFT code, with a smooth cutoff about 540 eV, Gaussian smearing of 0.01 eV, a dipole correction and a search for lower electronic states at each minimum and top. Structures, and every value that names no other method, are from r²SCAN+rVV10 on Γ alone, at its own lattice constant. The values of HSE06+rVV10, rev-vdW-DF2, RPBE are single points at those structures, and not their own minima or saddles. HSE06's rVV10 has our DFT code's own fitted damping. RPBE has no dispersion. The periodic cell is neutral, with one guest, and the sheet free-standing, with no substrate, metal film or field. Energies are static, with no zero-point or thermal terms, and with collinear spin and no spin–orbit coupling.", "search": "The learned potential PET-MAD-S 1.6 proposed the structures: it dropped the atom on up to ten spots of each face (or of one, where they're alike) and put it at 16 random places in the sheet, all within 3.2 Å of the cell's middle, and relaxed 4 ways through, of which 2 had their minima relaxed in DFT. The minima and tops given here were then relaxed in r²SCAN+rVV10, with every atom free and the cell fixed, the tops by a climbing elastic band. The atom was also dropped on any of the usual sites that those lacked in r²SCAN+rVV10 itself. The path is the lowest over all those hops, which may be joined through copies by symmetry. Hops that looked far lower than the highest weren't climbed. No path was tried on which the atom stays behind in place of one of the sheet's, so a lower route may exist.", "lab_check": "The barriers are unchecked, as we found no measured one for a metal's passage through a known opening. Against related measurements, mostly on supported sheets or bulk crystals, r²SCAN+rVV10 missed two of our marks. Taking a top under the free atom's energy plus 0.3 eV as passable, it gave 4 of 5 reported outcomes (3 of them inferred with DFT's help), but not the only one that was blocked, Au at bilayer silica. For K on graphene it gave a binding 46% (0.46 eV) stronger, and a height just over 7% lower, than those on graphite, against marks of 25% and 7%. It met our marks on 6 bond lengths in graphene's holes (1.2% off on average; 4 are EXAFS fits of N-doped carbon powders) and on adatoms' sites and magnetism (5 of 6 right, but not Co's site).", "known_errors": "The search can miss a lower path or minimum. A second one, with other random starts and twice the effort, moved 5 of 58 random cases' barriers by over 0.1 eV: one down by 0.4 eV (53%), and four up by 8 to 14%. Another learned potential led DFT to a barrier over 0.1 eV lower in 2 of 27 (by 4 to 5%), and to such a deeper minimum in 1 of 28 (by 7% of its binding). Cells about twice as large moved 10 barriers by 0.05 eV on average (1.5% of their mean, but 45% of the smallest), and their binding energies by up to 7%, though the cases that depend most on the k-mesh weren't among them. In 4 cases VASP, on the same structures, differed by up to 0.02 eV in the barrier (at most 8%) and up to 0.13 eV in the binding energy (29% of that one).", "definitions": "A minimum counts if the guest has pulled none of the sheet's atoms from its place, or else only where no other was found. A landing is the lowest such one that an atom dropped from that side relaxed into, which can lie within the sheet, or at which the proposed paths stopped at over 2.6 Å from the middle on that side, if the way from there has the same top. A barrier is the path's top over that landing, so it leaves out the energy to get away again afterwards. The binding energy is the free atom's and the empty sheet's, less that of the deepest minimum that counts, which needn't lie on the path. A height is over the sheet's middle plane, as that lies about the atom. The solid metal is fcc Cu.", "empty_sheet": {"cell": "Si28O56", "unstrained_lattice_constant_A": 5.262, "faces_are_alike": true, "widest_straight_channel_radius_to_the_nuclei_A": 2.62, "cell_moment_muB": {"r²SCAN+rVV10": 0.0, "HSE06+rVV10": 0.0, "rev-vdW-DF2": 0.0, "RPBE": 0.0}, "highest_filled_and_lowest_empty_level_from_the_upper_vacuum_eV": {"r²SCAN+rVV10": [-8.43, -2.34], "HSE06+rVV10": [-9.31, -2.25]}}, "free_atom_moment_muB": {"r²SCAN+rVV10": 1.0, "HSE06+rVV10": 1.0, "rev-vdW-DF2": 1.0, "RPBE": 1.0}, "outcome": "A trap lies on the path, out of which the atom has to climb about 0.4 eV in r²SCAN+rVV10, more than the barrier from above.", "energies": {"barrier_from_above_eV": {"r²SCAN+rVV10": 0.13, "HSE06+rVV10": 0.26, "rev-vdW-DF2": 0.23, "RPBE": 0.51}, "binding_energy_eV": {"r²SCAN+rVV10": 0.51, "HSE06+rVV10": 0.21, "rev-vdW-DF2": 0.2, "RPBE": -0.58}, "top_over_the_free_atom_eV": {"r²SCAN+rVV10": -0.1, "HSE06+rVV10": 0.17, "rev-vdW-DF2": 0.15, "RPBE": 0.82}, "top_over_the_deepest_minimum_eV": {"r²SCAN+rVV10": 0.41, "HSE06+rVV10": 0.38, "rev-vdW-DF2": 0.35, "RPBE": 0.24}, "deepest_minimum_over_the_solid_metal_eV": {"r²SCAN+rVV10": 3.63}, "top_over_the_solid_metal_eV": {"r²SCAN+rVV10": 4.04}}, "agreement": {"barrier_from_above": "The 4 functionals span 0.38 eV (292% of r²SCAN+rVV10's value), and agree on the sign.", "binding_energy": "The 4 functionals span 1.09 eV (214% of r²SCAN+rVV10's value), and differ in sign.", "top_over_the_free_atom": "The 4 functionals span 0.92 eV (920% of r²SCAN+rVV10's value), and differ in sign."}, "landing_from_above": {"height_A": 3.8, "nearest_neighbours_A": {"O": [3.09, 3.09, 3.1, 3.11, 3.12, 3.12], "Si": [3.74, 3.74, 3.74, 3.74, 3.75, 3.75]}, "guest_hirshfeld_moment_muB": 0.8, "guest_bader_charge_e": 0.07, "largest_move_of_a_sheet_atom_A": 0.02, "cell_moment_muB": {"r²SCAN+rVV10": 1.0, "HSE06+rVV10": 1.0, "rev-vdW-DF2": 1.0, "RPBE": 1.0}, "highest_filled_and_lowest_empty_level_from_the_upper_vacuum_eV": {"r²SCAN+rVV10": [-4.78, -3.36], "HSE06+rVV10": [-4.72, -3.0]}}, "deepest_minimum": {"height_A": -0.01, "nearest_neighbours_A": {"O": [3.06, 3.06, 3.06, 3.06, 3.06, 3.06], "Si": [3.44, 3.44, 3.44, 3.44, 3.44, 3.44]}, "guest_hirshfeld_moment_muB": 0.59, "guest_bader_charge_e": 0.11, "largest_move_of_a_sheet_atom_A": 0.03, "cell_moment_muB": {"r²SCAN+rVV10": 1.0, "HSE06+rVV10": 1.0, "rev-vdW-DF2": 1.0, "RPBE": 1.0}, "highest_filled_and_lowest_empty_level_from_the_upper_vacuum_eV": {"r²SCAN+rVV10": [-5.46, -4.31], "HSE06+rVV10": [-5.66, -3.88]}}, "top_of_the_path": {"height_A": 2.57, "nearest_neighbours_A": {"O": [2.69, 2.7, 2.7, 2.7, 2.71, 2.71], "Si": [3.19, 3.19, 3.19, 3.2, 3.2, 3.2]}, "guest_hirshfeld_moment_muB": 0.58, "guest_bader_charge_e": 0.14, "largest_move_of_a_sheet_atom_A": 0.05, "cell_moment_muB": {"r²SCAN+rVV10": 1.0, "HSE06+rVV10": 1.0, "rev-vdW-DF2": 1.0, "RPBE": 1.0}, "highest_filled_and_lowest_empty_level_from_the_upper_vacuum_eV": {"r²SCAN+rVV10": [-4.18, -3.19], "HSE06+rVV10": [-4.32, -2.85]}, "energy_of_bending_the_sheet_alone_eV": 0.04}, "path": {"about": "From above to below, in r²SCAN+rVV10. Energies count from the landing from above, and the images' include the smearing's entropy.", "steps": [{"minimum_eV": 0.0, "height_A": 3.8, "nearest_neighbours_A": {"O": [3.09, 3.09, 3.1, 3.11, 3.12, 3.12], "Si": [3.74, 3.74, 3.74, 3.74, 3.75, 3.75]}}, {"hop": "climbed", "top_eV": 0.13, "images_height_A": [3.8, 3.26, 2.57, 1.87, 1.28, 1.01, 0.73, 0.06, -0.01], "images_eV": [0.0, 0.04, 0.13, 0.0, -0.13, -0.18, -0.22, -0.28, -0.28], "images_cell_moment_muB": [1.0, 1.0, 1.0, 1.0, 1.0, 1.0, 1.0, 1.0, 1.0]}, {"minimum_eV": -0.28, "height_A": -0.01, "nearest_neighbours_A": {"O": [3.06, 3.06, 3.06, 3.06, 3.06, 3.06], "Si": [3.44, 3.44, 3.44, 3.44, 3.44, 3.44]}}, {"hop": "climbed", "top_eV": 0.13, "images_height_A": [-0.01, -0.04, -0.57, -0.78, -1.23, -1.63, -2.57, -3.06, -3.8], "images_eV": [-0.28, -0.28, -0.24, -0.21, -0.14, -0.06, 0.13, 0.07, 0.0], "images_cell_moment_muB": [1.0, 1.0, 1.0, 1.0, 1.0, 1.0, 1.0, 1.0, 1.0]}, {"minimum_eV": 0.0, "height_A": -3.8, "nearest_neighbours_A": {"O": [3.09, 3.09, 3.1, 3.11, 3.12, 3.12], "Si": [3.74, 3.74, 3.74, 3.74, 3.75, 3.75]}}]}, "structures": {"about": "Cartesian positions in Å, from r²SCAN+rVV10, of the guest and of 24 of the sheet's atoms about its way.", "cell": [[13.155, 4.557, 0.0], [-10.524, 9.114, 0.0], [0.0, 0.0, 18.0]], "empty": ["Si 0.00 3.04 1.61", "O 0.00 3.04 0.00", "Si 0.00 3.04 -1.61", "O 1.32 2.29 2.15", "O 1.31 2.26 -2.15", "O 2.62 0.00 2.15", "O 2.65 0.00 -2.15", "O -1.31 2.27 2.15", "O -1.32 2.29 -2.15", "Si -2.63 -1.52 1.61", "O -2.63 -1.52 0.00", "Si -2.63 -1.52 -1.61", "Si 0.00 -3.04 1.61", "O 0.00 -3.04 0.00", "Si 0.00 -3.04 -1.61", "O -1.31 -2.27 2.15", "O -1.32 -2.29 -2.15", "Si -2.63 1.52 1.61", "O -2.63 1.52 0.00", "Si -2.63 1.52 -1.61", "O -2.64 0.00 2.15", "O -2.62 0.00 -2.15", "O 1.32 -2.29 2.15", "O 1.31 -2.26 -2.15"], "landing_from_above": ["Cu 0.00 0.01 3.80", "Si 0.00 3.04 1.61", "O 0.00 3.04 0.00", "Si 0.00 3.04 -1.61", "O 1.31 2.27 2.15", "O 1.31 2.26 -2.15", "O 2.65 0.00 2.15", "O 2.65 0.00 -2.15", "O -1.32 2.29 2.15", "O -1.33 2.30 -2.15", "Si -2.63 -1.52 1.61", "O -2.63 -1.52 0.00", "Si -2.63 -1.52 -1.61", "Si 0.00 -3.04 1.61", "O 0.00 -3.04 0.00", "Si 0.00 -3.04 -1.61", "O -1.32 -2.29 2.15", "O -1.33 -2.30 -2.15", "Si -2.63 1.52 1.61", "O -2.63 1.52 0.00", "Si -2.63 1.52 -1.61", "O -2.62 0.00 2.15", "O -2.61 0.00 -2.15", "O 1.31 -2.27 2.15", "O 1.31 -2.26 -2.15"], "deepest_minimum": ["Cu 0.00 0.00 -0.01", "Si 0.00 3.04 1.61", "O 0.00 3.06 0.00", "Si 0.00 3.04 -1.61", "O 1.33 2.30 2.15", "O 1.32 2.29 -2.15", "O 2.62 0.00 2.15", "O 2.63 0.00 -2.15", "O -1.31 2.27 2.15", "O -1.32 2.28 -2.15", "Si -2.63 -1.52 1.61", "O -2.65 -1.53 0.00", "Si -2.63 -1.52 -1.61", "Si 0.00 -3.04 1.61", "O 0.00 -3.06 0.00", "Si 0.00 -3.04 -1.61", "O -1.31 -2.27 2.15", "O -1.32 -2.28 -2.15", "Si -2.63 1.52 1.61", "O -2.65 1.53 0.00", "Si -2.63 1.52 -1.61", "O -2.66 0.00 2.15", "O -2.64 0.00 -2.15", "O 1.33 -2.30 2.15", "O 1.32 -2.29 -2.15"], "top_of_the_path": ["Cu 0.00 0.00 2.58", "Si 0.00 3.05 1.61", "O 0.00 3.04 0.00", "Si 0.00 3.04 -1.61", "O 1.33 2.31 2.16", "O 1.31 2.27 -2.15", "O 2.67 0.00 2.16", "O 2.65 0.00 -2.15", "O -1.34 2.31 2.16", "O -1.32 2.29 -2.15", "Si -2.64 -1.53 1.61", "O -2.63 -1.52 0.00", "Si -2.63 -1.52 -1.61", "Si 0.00 -3.05 1.61", "O 0.00 -3.04 0.00", "Si 0.00 -3.04 -1.61", "O -1.33 -2.32 2.16", "O -1.32 -2.29 -2.15", "Si -2.64 1.52 1.61", "O -2.64 1.52 0.00", "Si -2.63 1.52 -1.61", "O -2.66 0.00 2.16", "O -2.62 0.00 -2.15", "O 1.33 -2.31 2.16", "O 1.31 -2.27 -2.15"]}, "run_times": ["relaxation with r²SCAN+rVV10 in our DFT code (12 atoms): 12 s on 8 vCPUs (AMD EPYC).", "starting structures, relaxed by the learned potential PET-MAD-S 1.6 (84 atoms): 62 s on 4 vCPUs (AMD EPYC).", "r²SCAN+rVV10 relaxations in our DFT code, with searches for lower electronic states, 7 runs (84 to 85 atoms): 29 to 109 s each on 16 vCPUs (AMD EPYC).", "a search for resting places and paths, by the learned potential PET-MAD-S 1.6 (85 atoms): 209 s on 8 vCPUs (Intel Xeon).", "r²SCAN+rVV10 climbing elastic band in our DFT code, with a search for lower electronic states at its top, 4 runs (85 atoms): 342 to 516 s each on 16 vCPUs (AMD EPYC).", "single points in our DFT code, with searches for lower electronic states, by r²SCAN+rVV10, rev-vdW-DF2, RPBE, 5 runs (1 to 85 atoms): 39 to 120 s each on 16 vCPUs (AMD EPYC).", "HSE06+rVV10 single point in our DFT code, started from r²SCAN+rVV10's, with searches for lower electronic states, 5 runs (1 to 85 atoms): 18 to 37 s each on one H200.", "single points in our DFT code, with searches for lower electronic states, by r²SCAN+rVV10 (84 atoms): 21 s on 16 vCPUs (AMD EPYC).", "r²SCAN+rVV10 relaxation of the solid metal in our DFT code (1 atoms): 9 s on 8 vCPUs (AMD EPYC)."]}